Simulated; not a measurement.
{"formula": "MnTa2F12", "space_group": "P-1", "property": "one free layer's structure and bands, and the energy to peel it off the crystal", "method": {"name": "r²SCAN+U+rVV10 (U = 1.7 eV on Mn), with HSE06 for the gap that is marked so", "program": "dft", "known_error": "Layers with moments or a Hubbard U are all but untested against measurement, and in our tests of r²SCAN+rVV10 on others its exfoliation energies lay within the wide scatter of measurements for three crystals and 35% under the one measurement for a fourth, the gaps of 11 monolayers were on average a fifth narrower than tunnelling spectra give on a substrate (which itself narrows them), and the ionisation energies of three dichalcogenides were within 0.15 eV of the usual values on a substrate, so that with the narrow gaps their affinities came out 0.4 to 0.6 eV too large, while wide-gap BN's ionisation energy was 1.5 eV too small. Those tests were all without HSE06."}, "notes": ["Here k is in the reciprocal vectors of the layer's cell.", "The layer's gap and levels depend on the Hubbard U, and on the program: in our tests on three such layers, two programs' gaps differed by 0.03 to 0.5 eV.", "The layer's other figures leave out spin–orbit coupling.", "The free layer keeps the order of spins that it has within the crystal, and no other was tried.", "The shortest contact between the crystal's layers is F–F.", "The layer was relaxed with about 14 Å of vacuum between its images, keeping its symmetry, and wasn't tested for distortions or unstable vibrations. Its cell is converged to about 0.3% by its stress, with any steps made between relaxations in fixed cells.", "The space group and the ground state are the bulk crystal's, as are the sizes of the errors in the later notes, though their warnings about the method hold for the layer too.", "The remaining notes are on the crystal's structure and ground state.", "In our tests on five chlorides and bromides, the gap in r²SCAN with a U was up to 1.5 eV too narrow. We have tested no fluoride, whose gap may be several eV too narrow.", "With spin–orbit coupling a gap in r²SCAN+U+rVV10 is usually too narrow, so it needn't be nearer the real one than the gap without.", "r²SCAN+U+rVV10 can choose the wrong magnetic order, or give one to a crystal that really has none."], "caution": "Some of these results are doubtful; see the notes after them.", "values": {"exfoliation_energy_meV_per_Å2": 17.3, "exfoliation_energy_meV_per_atom": 28, "layer_band_gap_eV": 4.38, "layer_gap_is_direct": null, "layer_least_direct_gap_within_one_spin_eV": 4.42, "layer_least_direct_gap_at": "k = (0.5, 0)", "layer_band_gap_hse06_eV": 5.6, "layer_band_gap_with_spin_orbit_eV": 4.25, "layer_ionisation_energy_eV": 8.24, "layer_electron_affinity_eV": 3.86, "layer_magnetic_order": "ferromagnetic", "layer_net_moment_μB_per_formula_unit": 5.0, "layer_thickness_between_outermost_nuclei_Å": 7.57, "layer_strain_when_freed_percent": {"least": -0.5, "greatest": 0.2}, "layer_spacing_in_the_crystal_Å": 8.34, "shortest_contact_between_layers_Å": 2.78}, "structure": {"free_layer": {"layer_group_in_its_standard_setting": "p-1", "cell": {"a": 4.981, "b": 5.476, "gamma": 116.71}, "columns": ["element", "x", "y", "height_Å", "moment_within_its_sphere_μB"], "atoms": [["Mn", 0.0, 0.0, 0.0, 4.26], ["Ta", 0.6742, 0.3742, -2.3, 0.01], ["Ta", 0.3258, 0.6258, 2.3, 0.01], ["F", 0.9166, 0.4938, -3.787, 0.0], ["F", 0.3705, 0.0765, -3.133, 0.0], ["F", 0.488, 0.5997, -2.482, 0.0], ["F", 0.8827, 0.163, -1.701, 0.02], ["F", 0.9661, 0.6632, -1.139, 0.02], ["F", 0.4477, 0.231, -0.602, 0.02], ["F", 0.5523, 0.769, 0.602, 0.02], ["F", 0.0338, 0.3368, 1.139, 0.02], ["F", 0.1173, 0.837, 1.701, 0.02], ["F", 0.512, 0.4003, 2.482, 0.0], ["F", 0.6295, 0.9235, 3.133, 0.0], ["F", 0.0834, 0.5062, 3.787, 0.0]], "relaxed_in": "r²SCAN+U+rVV10 (U = 1.7 eV on Mn)"}, "bulk_crystal": {"cell": {"a": 4.993, "b": 5.465, "c": 8.732, "alpha": 74.54, "beta": 90.04, "gamma": 63.54}, "sites": [["Mn", "1a", 0, 0, 0], ["Ta", "2i", 0.2586, 0.5183, 0.7255], ["F", "2i", 0.0293, 0.2617, 0.4534], ["F", "2i", 0.0031, 0.7339, 0.8635], ["F", "2i", 0.0648, 0.2718, 0.7965], ["F", "2i", 0.466, 0.7351, 0.0704], ["F", "2i", 0.4478, 0.7472, 0.7086], ["F", "2i", 0.4662, 0.7323, 0.3723]], "relaxed_in": "r²SCAN+U+rVV10 (U = 1.7 eV on Mn)", "starting_structure": "a guess, made by putting other elements into another crystal's structure, and relaxing or resizing it with learned potentials"}}, "ground_state": {"method": "r²SCAN+U+rVV10", "program": "dft", "energy_above_hull_meV_per_atom": 0, "magnetic_order": "ferromagnetic", "kind_of_order_is_decided_in_this_method": false}, "notes_on_the_results": {"notes": ["The layer's gap comes out indirect, with its valence top at k = (0.5, −0.5) and its conduction bottom at k = (0.5, 0), but by under 0.1 eV, too little for the method to settle.", "In HSE06, by the DFT code, at the same positions and without spin–orbit coupling, the layer's gap is 5.60 eV. The crystal's gap in HSE06 is 5.48 eV.", "In the DFT code's r²SCAN+U+rVV10, the layer's gap is 4.25 eV with spin–orbit coupling and 4.38 eV without. The run with the coupling was started with the spins along the layer's normal.", "The remaining notes are on the crystal's structure and ground state.", "The magnetic order is undecided, since the lowest states are too close to rank with confidence."]}, "run_times": {"this_property": ["r²SCAN+U+rVV10 single point, 11 runs (15 atoms, spin-polarised): from 9 s to 14 s (both of those: 100 k-points) on 16 vCPUs (AMD EPYC), summing to 2.1 min.", "r²SCAN+U+rVV10 relaxation in a fixed cell, 5 runs (15 atoms, 25 k-points, spin-polarised, cell with vacuum): from 15 s to 19 s (both of those: 6 steps) on 16 vCPUs (AMD EPYC), summing to 85 s.", "r²SCAN+U+rVV10 single point with band energies, 5 runs (15 atoms, spin-polarised, cell with vacuum): from 14 s (16 k-points, bands at 15 k-points) to 35 s (25 k-points, bands at 84 k-points) on 16 vCPUs (AMD EPYC), summing to 1.9 min.", "HSE06 single point with band energies (15 atoms, 16 k-points, bands at 3 k-points, spin-polarised, cell with vacuum): 27 s on 32 vCPUs (AMD EPYC).", "HSE06 single point with band energies (15 atoms, 32 k-points, bands at 4 k-points, spin-polarised): 26 s on 16 vCPUs (AMD EPYC).", "r²SCAN+U+rVV10+SOC single point with band energies, 2 runs (15 atoms, 16 k-points, cell with vacuum): 2.2 min (bands at 15 k-points) and 2.7 min (with a search for the band edges over many further k-points) on 16 vCPUs (AMD EPYC).", "Together these used 3.1 vCPU-hours."]}}